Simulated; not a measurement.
{"formula": "C14H12ClNO2", "space_group": "P-1", "property": "effective masses", "method": {"name": "r²SCAN+rVV10 without spin–orbit coupling or phonons, as the bare bands' conductivity masses, averaged over each edge's carriers at 300 K", "program": "The DFT code and BoltzTraP2 26.3.1"}, "notes": ["A carrier's mass is the harmonic mean over directions.", "The distance to the next band is the least at one k-point, among the states within 0.1 eV of the edge.", "A density-of-states mass gives the effective density of states at 300 K, and can lie under the conductivity mass where a band isn't parabolic.", "Values are capped at 50 mₑ. A heavier mass is only rough, and the interpolation's noise can make it far too light.", "Coordinates of k are in the reciprocal axes of the conventional cell.", "The remaining notes are on the crystal's structure and ground state.", "In a crystal of molecules, the gap in r²SCAN+rVV10 was typically 35 to 45% narrower than by G₀W₀ in our tests."], "structure": {"cell": {"a": 5.476, "b": 7.39, "c": 14.369, "alpha": 81.04, "beta": 79.19, "gamma": 88.2}, "sites": [["C", "2i", 0.0034, 0.4555, 0.2488], ["C", "2i", 0.0551, 0.9632, 0.8474], ["C", "2i", 0.074, 0.0551, 0.7547], ["C", "2i", 0.0796, 0.5345, 0.1538], ["C", "2i", 0.1408, 0.6796, 0.5547], ["C", "2i", 0.1512, 0.4751, 0.316], ["C", "2i", 0.2536, 0.8584, 0.8751], ["C", "2i", 0.2921, 0.0417, 0.6891], ["C", "2i", 0.3026, 0.6313, 0.1242], ["C", "2i", 0.3743, 0.5727, 0.287], ["C", "2i", 0.396, 0.7186, 0.0243], ["C", "2i", 0.4494, 0.6481, 0.1922], ["C", "2i", 0.4716, 0.8447, 0.8081], ["C", "2i", 0.4902, 0.9362, 0.7148], ["H", "2i", 0.0364, 0.4845, 0.8974], ["H", "2i", 0.0795, 0.8625, 0.266], ["H", "2i", 0.0372, 0.7551, 1.0031], ["H", "2i", 0.1168, 0.0311, 0.1016], ["H", "2i", 0.1681, 0.6216, 0.7309], ["H", "2i", 0.1608, 0.7985, 0.5891], ["H", "2i", 0.1482, 0.7224, 0.4785], ["H", "2i", 0.2898, 0.5812, 0.5654], ["H", "2i", 0.3419, 0.0756, 0.3376], ["H", "2i", 0.3789, 0.2751, 0.8302], ["H", "2i", 0.3752, 0.2381, 0.1717], ["H", "2i", 0.4846, 0.5888, 0.3403], ["O", "2i", 0.0963, 0.4045, 0.4098], ["O", "2i", 0.3811, 0.2497, 0.0058], ["N", "2i", 0.2176, 0.7654, 0.9695], ["Cl", "2i", 0.3121, 0.161, 0.5734]], "relaxed_in": "r²SCAN+rVV10", "starting_structure": "a measured one from the Crystallography Open Database"}, "values": {"electron_mass_mₑ": 7.9, "electron_masses_by_direction_mₑ": {"at 16° from a": 4.7, "at 26° from the normal to the ac plane": 8.6, "at 9° from [011]": 19}, "electron_density_of_states_mass_mₑ": 5.5, "effective_density_of_conduction_states_at_300_K_per_cm3": 3.2e+20, "conduction_bottom_at": "zone-boundary point k = (0.5, 0.5, 0)", "distance_to_the_next_conduction_band_eV": 0.05, "hole_mass_mₑ": 8.4, "hole_masses_by_direction_mₑ": {"at 7° from [11−1]": 4.1, "at 25° from [111]": 10, "at 11° from [1−10]": "over 50"}, "hole_density_of_states_mass_mₑ": 9.8, "effective_density_of_valence_states_at_300_K_per_cm3": 7.7e+20, "valence_top_at": "Γ", "distance_to_the_next_valence_band_eV": 0.0}, "ground_state": {"method": "r²SCAN+rVV10", "program": "dft", "energy_above_hull_meV_per_atom": 234, "magnetic_order": "none"}, "notes_on_the_results": {"notes": ["Holes, whose edge lies at Γ: 4.08 mₑ at 7° from [11−1], 10.5 at 25° from [111] and 56 at 11° from [1−10], with a harmonic mean of 8.36. Their density-of-states mass, with all bands and valleys, is 9.84 mₑ. At the edge's own wavevector, the next band lies 0.10 eV lower. Among the states within 0.1 eV of the edge, that vertical distance falls to zero.", "The remaining notes are on the crystal's structure and ground state.", "Its volume ends 8% smaller than in the measured structure from which it began. The calculation leaves out thermal and zero-point expansion."], "on_the_method": {"known_error": "We have no test on crystals of molecules or on bands as narrow as its electrons' and holes', whose masses depend strongly on the functional, and whose real carriers often hop as small polarons."}}, "run_times": {"this_property": ["r²SCAN+rVV10 single point with band energies, 5 runs (60 atoms, 24 k-points): from 6 s (bands at 1 k-point) to 65 s (bands at 320 k-points) on 16 vCPUs, summing to 2.6 min.", "BoltzTraP2, band interpolation and Boltzmann transport (60 atoms, 8 bands, 320 irreducible k-points): 4 s on 4 vCPUs (Intel Xeon).", "Together these used 42 vCPU-minutes."]}}